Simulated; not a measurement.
{"material": "AlN with Mg on 16.7% of the cation sites and Zr on 16.7% of the cation sites, as a (0001) film at +1% biaxial strain", "series": ["AlN with 8 Mg on cation sites and 8 X on cation sites, in a cell of 48 formula units, as a film at +1% strain: the element X changes", "AlN with n Mg on cation sites and n Zr on cation sites, in a cell of 48 formula units, as a film at +1% strain: the number n changes", "AlN with 8 Mg on cation sites and 8 Zr on cation sites, in a cell of 48 formula units, as a film: the strain changes", "AlN with 8 X on cation sites and 8 Zr on cation sites, in a cell of 48 formula units, as a film at +1% strain: the element X changes"], "method": "Plane-wave PAW DFT in our DFT code, with static nuclei, in a neutral periodic cell of 48 formula units, Al32Mg8Zr8N48. Structures were searched with the learned potential PET-MAD, which also proposed the steps, and relaxed on r²SCAN+rVV10's forces at the k-point (¼, ¼, ¼). Values in r²SCAN, PBEsol and LDA are each relaxed again in that functional, on its own lattice, and HSE06's are single points on the r²SCAN+rVV10 structures. Energies, gaps and charges are taken on four k-points that include Γ, after a search for lower electronic states, which also tries spin in the main method, and in the others if the gap is narrow. A gap is between the last filled and the first empty level there, a defect's included. The smooth cutoff is centred at 570 eV, or 510 eV in HSE06. The film is a bulk cell with no surfaces, whose plane is held at this strain from the same composition's stress-free wurtzite phase (positive is tensile). Its height is free. The cations are in one fixed quasi-random arrangement. VASP 6.6.1 repeated the r²SCAN+rVV10 points at (¼, ¼, ¼) and 600 eV. Coordinations are Hoppe's effective ones, with their weighted bond lengths. The dopants' and vacancies' sites aren't searched again in the reversed state, so it can differ in energy. Uniform reversal is a climbing elastic band on which the columns of atoms along c are held in step. The atoms are otherwise free. A barrier is its top over the starting state. That top wasn't tested for a second unstable direction, so a lower way may lie beside it. The polarisation is half the charge that a reversal moves along c, by Berry phases. Those phases, and the images' and the reversed state's energies, are at (¼, ¼, ¼). The steepest slope is the field along c at which the band's own path would run downhill throughout. Nothing is relaxed in a field, so it only estimates the intrinsic coercive field. Real films switch by nuclei and moving walls, at lower fields. The free path holds no atoms, and its barrier depends on the cell's size. It was searched with PET-MAD, on which its way between the saddles rests. The other methods have only the saddle that is highest in the main one.", "known_errors": ["The checks against measurements give mean differences, for r²SCAN+rVV10 unless another method is named. Our marks were set beforehand. A value's is in brackets, and changes between compositions or stresses have to be within 50% of their size, with 80% going the right way.", "The polarisation, against the remanent one of AlScN, AlBN, AlYN, AlGdN, GaScN and ZnMgO films: 7% off on 15 values (mark 10%); the changes are 37% off; 6 of 6 go the right way. This met our marks.", "The steepest slope of a uniform reversal's energy against its polarisation, in stress-free cells, against alloy films' coercive fields: 4.0 times as large on 9 values (mark 50%). This missed our marks. In clamped AlScN it's 6 times. Films switch by nuclei and moving walls.", "That slope's relative changes, against those of coercive fields: the changes are 39% off; 12 of 14 go the right way. This met our marks.", "Barriers have no measured values. Other dopants weren't checked, nor the effects of vacancies.", "VASP's r²SCAN+rVV10 differs by 1% on 6 barriers (of 228 meV per formula unit on average).", "In undoped crystals, on 24 barriers (of 409 meV per formula unit on average), the differences from the RPA are 3% for r²SCAN+rVV10, 4% for r²SCAN, 8% for PBEsol, 4% for LDA and 2% for HSE06.", "The free path is searched twice, the second time harder, and the lower sound one is kept. ", "Our DFT code warns that the Berry phases' mesh is coarse, but 2×2×4 k-points changed 7 polarisations by 0.2% at most.", "Another quasi-random arrangement of the dopants changed 12 uniform barriers by 4% on average, and 19 meV per formula unit at most."], "starting_state": {"r²SCAN+rVV10": {"a_A": 3.275, "c_A": 4.984, "c_over_a": 1.522, "mean_u": 0.3956, "least_and_most_buckling_of_a_column_A": [0.3, 0.64], "volume_per_cation_site_A3": 23.15, "by_element": {"Al": {"coordination": 3.9, "bond_A": 1.91, "bader_charge_e": 2.49}, "Mg": {"coordination": 3.9, "bond_A": 2.073, "bader_charge_e": 1.7}, "Zr": {"coordination": 4.0, "bond_A": 2.071, "bader_charge_e": 2.29}, "N": {"coordination": 3.8, "bond_A": 1.951, "bader_charge_e": -2.33}}, "mean_stress_in_the_plane_GPa": 3.0}, "gap_eV": {"r²SCAN+rVV10": 2.27, "HSE06": 3.06}}, "uniform_reversal": {"by the layered hexagonal structure": {"motion": "Each buckled layer flattens, and buckles the other way.", "barrier_meV_per_formula_unit": {"r²SCAN+rVV10": 194.9, "r²SCAN": 203.4, "PBEsol": 160.5, "LDA": 158.0, "HSE06": 190.6, "r²SCAN+rVV10 in VASP": 192.0}, "polarisation_uC_per_cm2": {"r²SCAN+rVV10": 108.5, "r²SCAN": 109.0, "PBEsol": 106.5, "LDA": 107.1}, "steepest_slope_as_a_field_there_and_back_MV_per_cm": {"r²SCAN+rVV10": [20.0, 19.4], "r²SCAN": [20.6, 20.0], "PBEsol": [17.0, 16.5], "LDA": [17.2, 16.6]}, "reversed_state's_energy_meV_per_formula_unit": {"r²SCAN+rVV10": -6.1, "r²SCAN": -5.7, "PBEsol": -6.2, "LDA": -6.7}, "r²SCAN+rVV10": {"anions'_mean_travel_against_the_cations_A": 1.038, "effective_charge_of_an_anion_over_that_travel_e": -3.02, "images": {"charge_switched_uC_per_cm2": [0.0, 7.9, 18.4, 32.7, 53.4, 79.2, 106.0, 136.0, 161.9, 183.0, 197.9, 208.9, 217.0], "energy_meV_per_formula_unit": [0.0, 10.1, 38.0, 78.9, 131.6, 177.8, 194.8, 173.8, 126.5, 74.0, 32.5, 4.3, -6.1], "largest_force_left_eV_per_A": 0.07}}, "top": {"r²SCAN+rVV10": {"a_A": 3.275, "c_A": 4.491, "c_over_a": 1.371, "mean_u": 0.4977, "least_and_most_buckling_of_a_column_A": [-0.01, 0.03], "volume_per_cation_site_A3": 20.86, "by_element": {"Al": {"coordination": 3.7, "bond_A": 1.875, "bader_charge_e": 2.52}, "Mg": {"coordination": 4.2, "bond_A": 2.026, "bader_charge_e": 1.7}, "Zr": {"coordination": 4.4, "bond_A": 2.057, "bader_charge_e": 2.28}, "N": {"coordination": 3.7, "bond_A": 1.92, "bader_charge_e": -2.34}}, "mean_stress_in_the_plane_GPa": -19.0}, "gap_eV": {"r²SCAN+rVV10": 0.97, "HSE06": 1.66}}}}, "lowest_free_path_found": {"search": "PET-MAD relaxed 10 paths, towards 1 reversed state. The one that was kept, by its r²SCAN+rVV10 top, began as the route by the layered hexagonal structure, taken by single columns. It has 17 high summits in PET-MAD, of which r²SCAN+rVV10 refined 2.", "barrier_meV_per_formula_unit": {"r²SCAN+rVV10": 56.1, "r²SCAN": 54.5, "PBEsol": 54.2, "LDA": 54.7, "HSE06": 54.3, "r²SCAN+rVV10 in VASP": 55.9}, "r²SCAN+rVV10": {"barrier_eV_per_cell": 2.69, "barrier_over_the_lowest_uniform_one": 0.29, "columns_at_the_top": {"under a fifth of the way": 16, "on their way": 1, "over four fifths of the way": 7}}, "top": {"r²SCAN+rVV10": {"a_A": 3.275, "c_A": 5.003, "c_over_a": 1.527, "mean_u": 0.4575, "least_and_most_buckling_of_a_column_A": [-0.64, 0.63], "volume_per_cation_site_A3": 23.24, "by_element": {"Al": {"coordination": 3.9, "bond_A": 1.903, "bader_charge_e": 2.49}, "Mg": {"coordination": 3.9, "bond_A": 2.065, "bader_charge_e": 1.7}, "Zr": {"coordination": 4.1, "bond_A": 2.081, "bader_charge_e": 2.31}, "N": {"coordination": 3.8, "bond_A": 1.945, "bader_charge_e": -2.33}}, "mean_stress_in_the_plane_GPa": 1.7}, "gap_eV": {"r²SCAN+rVV10": 2.16, "HSE06": 2.92}}}, "changes": {"from": "AlN with Mg on 16.7% of the cation sites and Zr on 16.7% of the cation sites, as a (0001) film at 0% biaxial strain", "the barrier to uniform reversal by the layered hexagonal structure, in meV per formula unit": {"r²SCAN+rVV10": -60.6, "r²SCAN": -59.7, "PBEsol": -58.6, "LDA": -60.5, "HSE06": -59.3, "methods_agree_on_the_sign": "yes"}, "the barrier on the lowest free path found, in meV per formula unit": {"r²SCAN+rVV10": -4.9, "r²SCAN": -4.2, "PBEsol": -5.9, "LDA": -6.6, "HSE06": -4.2, "methods_agree_on_the_sign": "yes"}, "the polarisation that reverses by the layered hexagonal structure, in μC/cm²": {"r²SCAN+rVV10": -6.4, "r²SCAN": -6.2, "PBEsol": -6.9, "LDA": -7.2, "methods_agree_on_the_sign": "yes"}}, "r²SCAN+rVV10_structure_at_the_top_by_the_layered_hexagonal_structure": {"cell_A": [[9.826, 0.0, 0.0], [0.0, 11.347, 0.0], [0.0, 0.0, 8.982]], "fractional_positions": {"Al": "0.9955 0.0137 0.9744; 0.1637 0.2459 0.9782; 0.9994 0.1632 0.2306; 0.9887 0.0054 0.4742; 0.1606 0.2456 0.4716; 0.9990 0.1683 0.7187; 0.1608 0.4100 0.7200; 0.9972 0.6747 0.2272; 0.1666 0.9342 0.2269; 0.9932 0.4995 0.4777; 0.9918 0.6684 0.7207; 0.1640 0.9328 0.7214; 0.3313 0.1665 0.2359; 0.5010 0.4040 0.2279; 0.5061 0.2429 0.4859; 0.3370 0.4957 0.9645; 0.5061 0.7483 0.9454; 0.4998 0.9248 0.2204; 0.5119 0.7551 0.5029; 0.5017 0.9195 0.7293; 0.8320 0.2426 0.9589; 0.6656 0.1560 0.2309; 0.6704 0.9931 0.4760; 0.8293 0.2424 0.4908; 0.6694 0.1565 0.7202; 0.8334 0.4113 0.7185; 0.6637 0.4999 0.9489; 0.8360 0.9245 0.2061; 0.6705 0.5011 0.5008; 0.8294 0.7582 0.4861; 0.6757 0.6690 0.7279; 0.8357 0.9220 0.7422", "Mg": "0.1652 0.4094 0.2285; 0.3374 0.0023 0.9709; 0.3424 0.0055 0.4778; 0.3270 0.1647 0.7141; 0.5051 0.4129 0.7234; 0.3356 0.6673 0.7248; 0.6651 0.9932 0.9739; 0.8292 0.7582 0.9628", "Zr": "0.0005 0.4958 0.9710; 0.1668 0.7651 0.9646; 0.1620 0.7610 0.4809; 0.5010 0.2465 0.9624; 0.3408 0.6660 0.2185; 0.3354 0.4880 0.4860; 0.8270 0.4055 0.2337; 0.6728 0.6695 0.2199", "N": "0.9984 0.0040 0.2246; 0.1604 0.2387 0.2277; 0.9936 0.1677 0.4761; 0.1475 0.4118 0.4768; 0.9975 0.0064 0.7215; 0.1528 0.2530 0.7199; 0.9971 0.1752 0.9710; 0.1783 0.4107 0.9691; 0.9960 0.5126 0.2243; 0.1584 0.7617 0.2227; 0.9861 0.6618 0.4763; 0.1539 0.9321 0.4697; 0.9958 0.5009 0.7232; 0.1526 0.7601 0.7211; 0.9973 0.6691 0.9698; 0.1542 0.9351 0.9758; 0.3353 0.0020 0.2276; 0.5054 0.2434 0.2270; 0.3335 0.1853 0.4644; 0.5197 0.4080 0.4726; 0.3339 0.9892 0.7197; 0.5120 0.2405 0.7215; 0.3223 0.1720 0.9837; 0.5021 0.4268 0.9747; 0.3436 0.4894 0.2244; 0.5051 0.7631 0.2238; 0.3471 0.6716 0.4710; 0.5121 0.9104 0.4745; 0.3226 0.4928 0.7192; 0.5142 0.7505 0.7224; 0.3434 0.6605 0.9735; 0.4981 0.9026 0.9723; 0.6682 0.9959 0.2308; 0.8309 0.2321 0.2275; 0.6691 0.1601 0.4742; 0.8319 0.4123 0.4798; 0.6700 0.9959 0.7165; 0.8310 0.2482 0.7192; 0.6788 0.1627 0.9740; 0.8187 0.4065 0.9695; 0.6540 0.4920 0.2249; 0.8454 0.7622 0.2303; 0.6706 0.6641 0.4768; 0.8360 0.9171 0.4741; 0.6806 0.5054 0.7222; 0.8344 0.7546 0.7169; 0.6631 0.6596 0.9698; 0.8458 0.9252 0.9716"}}, "run_times": ["one route's r²SCAN+rVV10 relaxations and elastic bands in our DFT code, with starts and steps from PET-MAD (96 atoms): 645 s on 8 vCPUs (AMD EPYC 9755).", "a search for paths with PET-MAD, and its r²SCAN+rVV10 saddles in our DFT code, 2 runs (96 atoms): 2,644 to 7,768 s each on 16 vCPUs (AMD EPYC 9755).", "r²SCAN+rVV10 single points in our DFT code, with a search for lower electronic states and Bader charges (96 atoms): 657 s on 8 vCPUs (AMD EPYC 9755).", "the phases, bands and saddle relaxed again in r²SCAN, in our DFT code, with steps from PET-MAD (96 atoms): 550 s on 8 vCPUs (AMD EPYC 9755).", "r²SCAN single points in our DFT code, with a search for lower electronic states (96 atoms): 236 s on 8 vCPUs (AMD EPYC 9755).", "the phases, bands and saddle relaxed again in PBEsol, in our DFT code, with steps from PET-MAD (96 atoms): 434 s on 8 vCPUs (AMD EPYC 9755).", "PBEsol single points in our DFT code, with a search for lower electronic states (96 atoms): 204 s on 8 vCPUs (AMD EPYC 9755).", "the phases, bands and saddle relaxed again in LDA, in our DFT code, with steps from PET-MAD (96 atoms): 321 s on 8 vCPUs (AMD EPYC 9755).", "LDA single points in our DFT code, with a search for lower electronic states (96 atoms): 179 s on 8 vCPUs (AMD EPYC 9755).", "HSE06 single points in our DFT code, with a search for lower electronic states (96 atoms): 52 s on one H100.", "r²SCAN+rVV10 single points in our DFT code, with a search for lower electronic states and Berry phases (96 atoms): 572 s on 8 vCPUs (Intel Xeon 6975P-C).", "r²SCAN single points in our DFT code, with a search for lower electronic states and Berry phases (96 atoms): 349 s on 8 vCPUs (AMD EPYC 9755).", "PBEsol single points in our DFT code, with a search for lower electronic states and Berry phases (96 atoms): 100 s on 8 vCPUs (AMD EPYC 9755).", "LDA single points in our DFT code, with a search for lower electronic states and Berry phases (96 atoms): 93 s on 8 vCPUs (AMD EPYC 9755)."]}